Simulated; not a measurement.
{"formula": "BaRu2Sb2", "space_group": "I4/mmm", "property": "optical response and colour of a metal", "method": {"name": "r²SCAN+rVV10", "program": "dft", "known_error": "In our tests on 21 metals, its reflectance near 633 nm missed the measured one by 4 percentage points in the median, but by 19 to 28 in copper, TiN and AuAl₂, and in an earlier test by 38 in VN."}, "notes": ["The spectrum is that of independent particles, without local fields or spin–orbit coupling. The free electrons' damping isn't calculated, but taken as 0.1 eV. The transitions between bands are smeared by 0.1 eV, and their lifetimes, which would smooth peaks and dips, are left out.", "A reflectance is a flat surface's at normal incidence, and the colour is that of its mirror reflection in daylight. They and ε are means over polarisations. The film is free-standing and has that mean ε, and the sunlight is AM1.5G. The sphere is far smaller than the wavelength, and a value for a range is a mean over photon energy.", "The lowest plasmon is taken as the first energy at which ε₁ rises through zero with an ε₂ under 2, or under 5 if that zero is sharp. The strongest peak of energy loss can lie far higher. Over 8 eV ε₁ often grazes zero, so the plasmon can be many eV wide, and another zero could have counted. Its energy hasn't been tested against measurement."], "structure": {"cell": {"a": 4.461, "c": 12.095}, "sites": [["Ba", "2a", 0, 0, 0], ["Ru", "4d", 0, 0.5, 0.25], ["Sb", "4e", 0, 0, 0.3565]], "relaxed_in": "r²SCAN+rVV10", "starting_structure": "a calculated one from the Materials Project"}, "values": {"unscreened_plasma_energy_of_free_electrons_eV": 3.05, "least_unscreened_plasma_energy_over_polarisations_eV": 2.72, "polarisation_of_plasmon_and_onset": "along c", "lowest_plasmon_eV": 11.82, "interband_onset_eV": null, "reflectance_percent": {"450 nm": 34, "550 nm": 49, "633 nm": 47, "650 nm": 47}, "permittivity_at_633_nm": {"ε1": 3.9, "ε2": 16}, "interband_ε2": {"0.5 eV": 19, "0.75 eV": 14, "1 eV": 18, "1.25 eV": 25, "1.5 eV": 16, "2 eV": 16, "3 eV": 7.7, "5 eV": 8.5}, "colour_CIELAB": {"L*": 74, "a*": -4, "b*": 12, "C*": 13}, "sunlight_absorbed_by_an_opaque_piece_percent": 53, "daylight_through_a_10_nm_film_percent": 29, "width_of_hyperbolic_range_eV": 0.0, "absorption_of_a_small_sphere_in_water_um2_per_um3": {"400 to 700 nm": 19, "700 to 1350 nm": 6.7}, "mean_interband_ε2_from_800_to_2500_nm": 19}, "ground_state": {"method": "r²SCAN+rVV10", "program": "dft", "energy_above_hull_meV_per_atom": 58, "magnetic_order": "none"}, "notes_on_the_results": {"notes": ["The free electrons' plasma energy is 3.05 eV (2.7 across c and 3.6 along c). The plasmon is given for light polarised along c, where the crystal conducts best. That polarisation's ε₁ first rises through zero at 1.47 eV, but with an ε₂ of 9.8 that is too damped to count as a plasmon. The lowest zero that is sharp, or has little loss, is the plasmon at 11.82 eV.", "Up to 8 eV, the mean ε₂ of the transitions between bands has local peaks of 25 at 1.2 eV, 10 at 3.5 eV and 9.2 at 4.4 eV. For light polarised along c, the ε₂ of the transitions between bands is already over 1 at 0.3 eV, the lowest energy that is looked at, so no onset is given. A clear window, in which it stays under 1 just above the plasmon, is looked for only where the plasmon lies under 5 eV.", "At 633 nm, by axis, ε is 6.1 + 19i across c and −0.57 + 10i along c. Depending on the polarisation, it reflects 49% across c and 44% along c, a contrast of 5 points.", "Between 0.5 and 5 eV, a small sphere of it in water absorbs with its most prominent peak at 3.08 eV, where its cross-section for each volume is 26 μm² per μm³ and ε is −0.34 + 8.3i for the polarisation that absorbs most. By 5 eV that cross-section has risen further, to 46. The sphere's plasmon needs ε₁ near −3.5 and a small ε₂.", "From 5.06 eV to 6.50 eV, ε₁ is negative for one polarisation and positive for another, and that is the widest of several such stretches. But to count as hyperbolic it has to be larger in size than ε₂ in both, and no such range is 0.05 eV wide. Within that stretch it comes nearest at 6.16 eV, where ε is 1.5 + 4.3i across c and −1.4 + 5.7i along c."]}, "run_times": {"this_property": ["r²SCAN+rVV10 single point with independent-particle optics (5 atoms, 512 k-points, 88 bands, k·p interpolation between the k-points): 46 s on 4 vCPUs (AMD EPYC)."]}}